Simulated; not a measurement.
{"formula": "Na3Pa2PuTe6", "space_group": "C2/m", "property": "band gap", "method": {"name": "HSE06, without phonons or spin–orbit coupling", "program": "dft", "known_error": "In our tests HSE06 left no gap in two magnets that are measured to have one of about 1 eV or more."}, "notes": ["The calculation keeps the crystal's symmetry, so it could miss a gap that needs orbitals or charges to order, or atoms to pair.", "The remaining notes are on the crystal's structure and ground state.", "Few compounds of Pa have been made, so a missing competing phase is likelier than usual.", "A partly filled 5f shell has several states in r²SCAN, and a calculation can end in one that is up to 0.1 eV per atom above the lowest, with another gap and another ranking of the magnetic orders.", "The ground state's moments on protactinium and plutonium are the spins alone, without the orbital moments that spin–orbit coupling brings. The real moments on protactinium and plutonium, and their order, may be quite different, or they may vanish.", "The ground state's band edges weren't searched for again with spin–orbit coupling, so its gap with that may be too wide. The ground state's two gaps alone don't show whether spin–orbit coupling has inverted the bands.", "r²SCAN+rVV10 can choose the wrong magnetic order, or give one to a crystal that really has none."], "caution": "The crystal's structure or ground state is in some doubt; see the notes after the results.", "structure": {"cell": {"a": 7.605, "b": 13.172, "c": 8.007, "beta": 108.46}, "sites": [["Na", "2a", 0, 0, 0], ["Na", "4g", 0, 0.3353, 0], ["Pa", "4h", 0, 0.1668, 0.5], ["Pu", "2d", 0, 0.5, 0.5], ["Te", "4i", 0.2426, 0, 0.7434], ["Te", "8j", 0.2504, 0.3307, 0.7433]], "relaxed_in": "r²SCAN+rVV10", "starting_structure": "a calculated one from the Alexandria database"}, "values": {"band_gap_eV": 0.0}, "ground_state": {"method": "r²SCAN+rVV10", "program": "dft", "energy_above_hull_meV_per_atom": 13, "band_gap_eV": 0.09, "band_gap_with_spin_orbit_eV": 0.06, "magnetic_order": "antiferromagnetic", "kind_of_order_is_decided_in_this_method": false}, "notes_on_the_results": {"notes": ["The valence and conduction bands overlap, by at least 0.50 eV.", "The remaining notes are on the crystal's structure and ground state.", "The magnetic order is undecided, since the lowest states are too close to rank with confidence."]}, "run_times": {"this_property": ["HSE06 single point with band energies, 2 runs (24 atoms, 12 k-points, bands at 4 k-points, spin-polarised): 11 min to 3.0 h each on 32 vCPUs (AMD EPYC).", "PBEsol+U single point, 3 runs (24 atoms, 4 k-points, spin-polarised): 39 s to 5.2 min each on 4 vCPUs (Intel Xeon), summing to 6.6 min.", "PBEsol+U search for the lowest filling of the orbitals (24 atoms, 4 k-points, spin-polarised, light settings): 17 min on 4 vCPUs (Intel Xeon).", "HSE06 single point with band energies, with its SCF unconverged, 4 runs (24 atoms, 12 k-points, bands at 4 k-points, spin-polarised): 4.8 to 14 min each on 32 vCPUs, summing to 33 min.", "Together these used 122 vCPU-hours."]}}